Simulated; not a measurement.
{"material": "amorphous Lu₀.₇Hf₀.₃O₁.₂N₀.₃ on GaN", "family": "amorphous insulators on GaN and silicon carbide", "design": {"channel": "GaN", "host": "Lu", "guest": "Hf", "share": 0.3, "nitrogen": 0.2}, "what": "one periodic stack of amorphous Lu₀.₇Hf₀.₃O₁.₂N₀.₃ and GaN(0001), with two interfaces", "formula": "Ga120Hf13Lu30H18N134O59", "method": "Quenched from the melt with the learned potential PET-MAD, and partly relaxed in r²SCAN with the channel's inner planes held. The barriers use this stack's line-up, HSE06 edges for the channel, and dielectric-dependent PBE0 edges for the vibrating glass. The channel is two mirrored halves, whose backs are capped with hydrogen and face each other across a gap.", "check_against_measurements": {"summary": "Barriers for holes were compared with 18 photoemission values from three groups, mostly of simple oxides on GaN. A change of insulator within one group's values was 0.63 eV off, against 1.03 eV for predicting no change, but among the metal oxides alone it was hardly better than predicting no change. Barriers for electrons failed the same check (1.6 eV off, no better than no change), and oxynitrides, the interface's own dipole and the other properties are unchecked.", "properties": {"barrier for holes": {"bar": "missed, with an error in a change of 0.63 eV, where 0.5 was allowed and predicting no change gives 1.03", "least_change_taken_as_resolved": "0.65 eV"}}, "failed": {"barrier for electrons": "an error in a change of 1.63 eV, against a bar of 0.50 and 1.60 for predicting no change"}}, "known_limit": "Against 12 measured cases on GaN and SiC, ten of this method's conduction edges were within about 0.8 eV, as often high as low. MgO's was about 3 eV too low, and that of an oxide of Al and Ti 1.5 eV too high. So a change in the barrier for electrons between insulators was no better than predicting none.", "caveats": ["By our own rule, a cell is partly crystallised if its cations' strongest Bragg peak is over half a perfect crystal's. Glassy ones have 0.15 to 0.4 of it, and some lie between.", "The hybrid's gaps of these glasses can miss those of real films by about 2 eV either way. Silica's is 9.9 eV against a measured 8.9 (Afanas'ev and Stesmans, 2000), and MgO's barriers on GaN are 2.3 eV for holes and 0.1 for electrons, against a measured 1.2 and 2.8 (Supardan and colleagues, 2019)."], "quench_ps": 13.8, "partly_crystallised": false, "strongest_bragg_peak_of_the_cations": 0.308, "barriers_ev": {"electrons": 1.27, "holes": 0.009}, "r2scan_gap_at_one_k_point_ev": 1.776, "largest_force_left_ev_angstrom": 0.198, "structure_from_learned_potential": {"lattice_angstrom": [[9.567, 5.524, 0.0], [-9.567, 5.524, 0.0], [0.0, 0.0, 46.821]], "sites_fractional": [["Ga", 0.9964, 0.498, 0.5987], ["Ga", 0.1573, 0.828, 0.5986], ["Ga", 0.9976, 0.003, 0.5987], ["Ga", 0.163, 0.333, 0.6012], ["Ga", 0.3262, 0.6671, 0.5987], ["Ga", 0.3266, 0.1604, 0.598], ["Ga", 0.4968, 0.5007, 0.5993], ["Ga", 0.6638, 0.8275, 0.5985], ["Ga", 0.5004, 0.9977, 0.5971], ["Ga", 0.6656, 0.3364, 0.5998], ["Ga", 0.8306, 0.6671, 0.6007], ["Ga", 0.8328, 0.1669, 0.5986], ["N", 0.1588, 0.6647, 0.5845], ["N", 0.3301, 0.9942, 0.5856], ["N", 0.1642, 0.1686, 0.5856], ["N", 0.3288, 0.4989, 0.5864], ["N", 0.4989, 0.8312, 0.5847], ["N", 0.4961, 0.3306, 0.5862], ["N", 0.6654, 0.6628, 0.5853], ["N", 0.8287, 0.9981, 0.5856], ["N", 0.6659, 0.1693, 0.5861], ["N", 0.8303, 0.5012, 0.5861], ["N", 0.9935, 0.834, 0.5856], ["N", 0.9985, 0.3327, 0.5854], ["Ga", 0.1658, 0.6665, 0.5433], ["Ga", 0.3326, 0.9989, 0.5436], ["Ga", 0.1662, 0.1675, 0.5438], ["Ga", 0.3325, 0.4995, 0.5443], ["Ga", 0.4999, 0.8326, 0.5433], ["Ga", 0.4999, 0.3333, 0.544], ["Ga", 0.667, 0.666, 0.5437], ["Ga", 0.8326, 0.9995, 0.5437], ["Ga", 0.667, 0.1676, 0.5437], ["Ga", 0.8332, 0.5007, 0.544], ["Ga", 0.9987, 0.8331, 0.5438], ["Ga", 0.0005, 0.3336, 0.5438], ["N", 0.0, 0.5, 0.5301], ["N", 0.1667, 0.8333, 0.5301], ["N", 0.0, 0.0, 0.5301], ["N", 0.1667, 0.3333, 0.5301], ["N", 0.3333, 0.6667, 0.5301], ["N", 0.3333, 0.1667, 0.5301], ["N", 0.5, 0.5, 0.5301], ["N", 0.6667, 0.8333, 0.5301], ["N", 0.5, 0.0, 0.5301], ["N", 0.6667, 0.3333, 0.5301], ["N", 0.8333, 0.6667, 0.5301], ["N", 0.8333, 0.1667, 0.5301], ["Ga", 0.0, 0.5, 0.4883], ["Ga", 0.1667, 0.8333, 0.4883], ["Ga", 0.0, 0.0, 0.4883], ["Ga", 0.1667, 0.3333, 0.4883], ["Ga", 0.3333, 0.6667, 0.4883], ["Ga", 0.3333, 0.1667, 0.4883], ["Ga", 0.5, 0.5, 0.4883], ["Ga", 0.6667, 0.8333, 0.4883], ["Ga", 0.5, 0.0, 0.4883], ["Ga", 0.6667, 0.3333, 0.4883], ["Ga", 0.8333, 0.6667, 0.4883], ["Ga", 0.8333, 0.1667, 0.4883], ["N", 0.1667, 0.6667, 0.4746], ["N", 0.3333, 1.0, 0.4746], ["N", 0.1667, 0.1667, 0.4746], ["N", 0.3333, 0.5, 0.4746], ["N", 0.5, 0.8333, 0.4746], ["N", 0.5, 0.3333, 0.4746], ["N", 0.6667, 0.6667, 0.4746], ["N", 0.8333, 1.0, 0.4746], ["N", 0.6667, 0.1667, 0.4746], ["N", 0.8333, 0.5, 0.4746], ["N", 0.0, 0.8333, 0.4746], ["N", 1.0, 0.3333, 0.4746], ["Ga", 0.1667, 0.6667, 0.4328], ["Ga", 0.3333, 1.0, 0.4328], ["Ga", 0.1667, 0.1667, 0.4328], ["Ga", 0.3333, 0.5, 0.4328], ["Ga", 0.5, 0.8333, 0.4328], ["Ga", 0.5, 0.3333, 0.4328], ["Ga", 0.6667, 0.6667, 0.4328], ["Ga", 0.8333, 1.0, 0.4328], ["Ga", 0.6667, 0.1667, 0.4328], ["Ga", 0.8333, 0.5, 0.4328], ["Ga", 0.0, 0.8333, 0.4328], ["Ga", 1.0, 0.3333, 0.4328], ["N", 0.0, 0.5, 0.4192], ["N", 0.1667, 0.8333, 0.4192], ["N", 0.0, 0.0, 0.4192], ["N", 0.1667, 0.3333, 0.4192], ["N", 0.3333, 0.6667, 0.4192], ["N", 0.3333, 0.1667, 0.4192], ["N", 0.5, 0.5, 0.4192], ["N", 0.6667, 0.8333, 0.4192], ["N", 0.5, 0.0, 0.4192], ["N", 0.6667, 0.3333, 0.4192], ["N", 0.8333, 0.6667, 0.4192], ["N", 0.8333, 0.1667, 0.4192], ["Ga", 0.0, 0.5, 0.3774], ["Ga", 0.1667, 0.8333, 0.3774], ["Ga", 0.0, 0.0, 0.3774], ["Ga", 0.1667, 0.3333, 0.3774], ["Ga", 0.3333, 0.6667, 0.3774], ["Ga", 0.3333, 0.1667, 0.3774], ["Ga", 0.5, 0.5, 0.3774], ["Ga", 0.6667, 0.8333, 0.3774], ["Ga", 0.5, 0.0, 0.3774], ["Ga", 0.6667, 0.3333, 0.3774], ["Ga", 0.8333, 0.6667, 0.3774], ["Ga", 0.8333, 0.1667, 0.3774], ["N", 0.1667, 0.6667, 0.3637], ["N", 0.3333, 1.0, 0.3637], ["N", 0.1667, 0.1667, 0.3637], ["N", 0.3333, 0.5, 0.3637], ["N", 0.5, 0.8333, 0.3637], ["N", 0.5, 0.3333, 0.3637], ["N", 0.6667, 0.6667, 0.3637], ["N", 0.8333, 1.0, 0.3637], ["N", 0.6667, 0.1667, 0.3637], ["N", 0.8333, 0.5, 0.3637], ["N", 0.0, 0.8333, 0.3637], ["N", 1.0, 0.3333, 0.3637], ["H", 0.3333, 1.0, 0.3419], ["H", 0.1667, 0.1667, 0.3419], ["H", 0.3333, 0.5, 0.3419], ["H", 0.5, 0.8333, 0.3419], ["H", 0.6667, 0.6667, 0.3419], ["H", 0.6667, 0.1667, 0.3419], ["H", 0.8333, 0.5, 0.3419], ["H", 0.0, 0.8333, 0.3419], ["H", 1.0, 0.3333, 0.3419], ["Ga", 0.9978, 0.5082, 0.9963], ["Ga", 0.1765, 0.8417, 0.9991], ["Ga", 0.9947, 0.9954, 0.9995], ["Ga", 0.1708, 0.3464, 0.9997], ["Ga", 0.3313, 0.6652, 0.0064], ["Ga", 0.3238, 0.1786, 0.9962], ["Ga", 0.507, 0.5092, 0.0009], ["Ga", 0.6659, 0.8504, 0.0023], ["Ga", 0.5034, 0.0097, 0.9948], ["Ga", 0.6581, 0.3299, 0.9979], ["Ga", 0.836, 0.6711, 0.0081], ["Ga", 0.8515, 0.1756, 0.9981], ["N", 0.1657, 0.6698, 0.0131], ["N", 0.339, 0.0143, 0.0113], ["N", 0.1575, 0.1698, 0.0128], ["N", 0.3404, 0.5048, 0.0158], ["N", 0.4932, 0.8399, 0.0135], ["N", 0.4969, 0.337, 0.0131], ["N", 0.6726, 0.681, 0.0142], ["N", 0.8378, 0.0059, 0.0148], ["N", 0.6744, 0.1698, 0.011], ["N", 0.8275, 0.4988, 0.013], ["N", 0.0065, 0.836, 0.0145], ["N", 0.0053, 0.3478, 0.0137], ["Ga", 0.1643, 0.6664, 0.0556], ["Ga", 0.3358, 0.0034, 0.0538], ["Ga", 0.1662, 0.1673, 0.0548], ["Ga", 0.3336, 0.4989, 0.0569], ["Ga", 0.4997, 0.836, 0.056], ["Ga", 0.4993, 0.3325, 0.0548], ["Ga", 0.6657, 0.668, 0.0566], ["Ga", 0.8353, 0.0021, 0.0559], ["Ga", 0.668, 0.1665, 0.0538], ["Ga", 0.8326, 0.4968, 0.0557], ["Ga", 0.0031, 0.836, 0.0565], ["Ga", 0.0005, 0.3349, 0.0549], ["N", 0.0, 0.5, 0.0691], ["N", 0.1667, 0.8333, 0.0691], ["N", 0.0, 0.0, 0.0691], ["N", 0.1667, 0.3333, 0.0691], ["N", 0.3333, 0.6667, 0.0691], ["N", 0.3333, 0.1667, 0.0691], ["N", 0.5, 0.5, 0.0691], ["N", 0.6667, 0.8333, 0.0691], ["N", 0.5, 0.0, 0.0691], ["N", 0.6667, 0.3333, 0.0691], ["N", 0.8333, 0.6667, 0.0691], ["N", 0.8333, 0.1667, 0.0691], ["Ga", 0.0, 0.5, 0.1109], ["Ga", 0.1667, 0.8333, 0.1109], ["Ga", 0.0, 0.0, 0.1109], ["Ga", 0.1667, 0.3333, 0.1109], ["Ga", 0.3333, 0.6667, 0.1109], ["Ga", 0.3333, 0.1667, 0.1109], ["Ga", 0.5, 0.5, 0.1109], ["Ga", 0.6667, 0.8333, 0.1109], ["Ga", 0.5, 0.0, 0.1109], ["Ga", 0.6667, 0.3333, 0.1109], ["Ga", 0.8333, 0.6667, 0.1109], ["Ga", 0.8333, 0.1667, 0.1109], ["N", 0.1667, 0.6667, 0.1246], ["N", 0.3333, 1.0, 0.1246], ["N", 0.1667, 0.1667, 0.1246], ["N", 0.3333, 0.5, 0.1246], ["N", 0.5, 0.8333, 0.1246], ["N", 0.5, 0.3333, 0.1246], ["N", 0.6667, 0.6667, 0.1246], ["N", 0.8333, 1.0, 0.1246], ["N", 0.6667, 0.1667, 0.1246], ["N", 0.8333, 0.5, 0.1246], ["N", 0.0, 0.8333, 0.1246], ["N", 1.0, 0.3333, 0.1246], ["Ga", 0.1667, 0.6667, 0.1664], ["Ga", 0.3333, 1.0, 0.1664], ["Ga", 0.1667, 0.1667, 0.1664], ["Ga", 0.3333, 0.5, 0.1664], ["Ga", 0.5, 0.8333, 0.1664], ["Ga", 0.5, 0.3333, 0.1664], ["Ga", 0.6667, 0.6667, 0.1664], ["Ga", 0.8333, 1.0, 0.1664], ["Ga", 0.6667, 0.1667, 0.1664], ["Ga", 0.8333, 0.5, 0.1664], ["Ga", 0.0, 0.8333, 0.1664], ["Ga", 1.0, 0.3333, 0.1664], ["N", 0.0, 0.5, 0.1801], ["N", 0.1667, 0.8333, 0.1801], ["N", 0.0, 0.0, 0.1801], ["N", 0.1667, 0.3333, 0.1801], ["N", 0.3333, 0.6667, 0.1801], ["N", 0.3333, 0.1667, 0.1801], ["N", 0.5, 0.5, 0.1801], ["N", 0.6667, 0.8333, 0.1801], ["N", 0.5, 0.0, 0.1801], ["N", 0.6667, 0.3333, 0.1801], ["N", 0.8333, 0.6667, 0.1801], ["N", 0.8333, 0.1667, 0.1801], ["Ga", 0.0, 0.5, 0.2219], ["Ga", 0.1667, 0.8333, 0.2219], ["Ga", 0.0, 0.0, 0.2219], ["Ga", 0.1667, 0.3333, 0.2219], ["Ga", 0.3333, 0.6667, 0.2219], ["Ga", 0.3333, 0.1667, 0.2219], ["Ga", 0.5, 0.5, 0.2219], ["Ga", 0.6667, 0.8333, 0.2219], ["Ga", 0.5, 0.0, 0.2219], ["Ga", 0.6667, 0.3333, 0.2219], ["Ga", 0.8333, 0.6667, 0.2219], ["Ga", 0.8333, 0.1667, 0.2219], ["N", 0.1667, 0.6667, 0.2356], ["N", 0.3333, 1.0, 0.2356], ["N", 0.1667, 0.1667, 0.2356], ["N", 0.3333, 0.5, 0.2356], ["N", 0.5, 0.8333, 0.2356], ["N", 0.5, 0.3333, 0.2356], ["N", 0.6667, 0.6667, 0.2356], ["N", 0.8333, 1.0, 0.2356], ["N", 0.6667, 0.1667, 0.2356], ["N", 0.8333, 0.5, 0.2356], ["N", 0.0, 0.8333, 0.2356], ["N", 1.0, 0.3333, 0.2356], ["H", 0.3333, 1.0, 0.2573], ["H", 0.1667, 0.1667, 0.2573], ["H", 0.3333, 0.5, 0.2573], ["H", 0.5, 0.8333, 0.2573], ["H", 0.6667, 0.6667, 0.2573], ["H", 0.6667, 0.1667, 0.2573], ["H", 0.8333, 0.5, 0.2573], ["H", 0.0, 0.8333, 0.2573], ["H", 1.0, 0.3333, 0.2573], ["Lu", 0.8883, 0.0793, 0.8002], ["Lu", 0.0632, 0.9777, 0.7328], ["O", 0.1351, 0.3172, 0.801], ["Lu", 0.1661, 0.5217, 0.6648], ["O", 0.0446, 0.6059, 0.6915], ["Lu", 0.1167, 0.3478, 0.8455], ["O", 0.9476, 0.9937, 0.6939], ["N", 0.7406, 0.4373, 0.883], ["Lu", 0.6744, 0.1737, 0.6649], ["Lu", 0.5465, 0.0211, 0.8409], ["O", 0.1323, 0.8376, 0.6375], ["N", 0.2445, 0.5638, 0.736], ["O", 0.1342, 0.7526, 0.8683], ["O", 0.6718, 0.3466, 0.6409], ["O", 0.4074, 0.0907, 0.8667], ["O", 0.5037, 0.4935, 0.6385], ["Hf", 0.6683, 0.5864, 0.89], ["O", 0.8363, 0.1676, 0.6385], ["O", 0.7657, 0.5931, 0.6942], ["O", 0.0762, 0.8129, 0.7598], ["Hf", 0.7732, 0.9534, 0.8714], ["O", 0.6201, 0.1909, 0.7369], ["O", 0.6556, 0.2482, 0.8404], ["O", 0.8997, 0.4574, 0.7504], ["Lu", 0.0693, 0.1111, 0.9324], ["O", 0.7533, 0.7493, 0.8642], ["O", 0.8222, 0.1068, 0.7508], ["O", 0.9615, 0.9206, 0.9609], ["O", 0.3609, 0.4247, 0.7573], ["N", 0.9797, 0.5138, 0.9563], ["Lu", 0.9562, 0.8162, 0.7966], ["O", 0.7813, 0.3566, 0.6927], ["Lu", 0.9142, 0.4669, 0.7991], ["Lu", 0.7191, 0.0699, 0.9344], ["Hf", 0.6611, 0.7211, 0.7689], ["N", 0.2886, 0.2053, 0.9568], ["N", 0.9208, 0.1836, 0.9598], ["O", 0.6921, 0.0768, 0.8047], ["O", 0.04, 0.0407, 0.7775], ["O", 0.4825, 0.1531, 0.6828], ["Hf", 0.489, 0.8113, 0.6568], ["O", 0.5343, 0.6242, 0.9101], ["O", 0.3192, 0.1397, 0.6373], ["O", 0.6612, 0.8934, 0.9645], ["O", 0.5857, 0.8546, 0.851], ["Lu", 0.2793, 0.5304, 0.7823], ["O", 0.5319, 0.5568, 0.9633], ["Hf", 0.0326, 0.3712, 0.9403], ["O", 0.676, 0.5582, 0.7585], ["Lu", 0.8789, 0.2871, 0.724], ["O", 0.5243, 0.4671, 0.8546], ["N", 0.9967, 0.4544, 0.8444], ["O", 0.493, 0.6414, 0.7947], ["O", 0.986, 0.4909, 0.6383], ["Lu", 0.2082, 0.6819, 0.8336], ["O", 0.6435, 0.7959, 0.6377], ["O", 0.7796, 0.8479, 0.8011], ["Lu", 0.5968, 0.0268, 0.7655], ["Lu", 0.9949, 0.8654, 0.6643], ["Lu", 0.3964, 0.0574, 0.7239], ["O", 0.3022, 0.5589, 0.838], ["O", 0.1832, 0.8448, 0.9603], ["Lu", 0.9222, 0.6013, 0.859], ["Lu", 0.095, 0.6438, 0.7388], ["O", 0.3739, 0.879, 0.8149], ["N", 0.3505, 0.1035, 0.7675], ["N", 0.3124, 0.6885, 0.6377], ["N", 0.9207, 0.1294, 0.8494], ["N", 0.8207, 0.6623, 0.9229], ["O", 0.516, 0.9945, 0.6381], ["O", 0.077, 0.3279, 0.6959], ["O", 0.1354, 0.6156, 0.7897], ["Lu", 0.2435, 0.2195, 0.7746], ["O", 0.7982, 0.1158, 0.6922], ["Hf", 0.2901, 0.4096, 0.7176], ["Lu", 0.3164, 0.9657, 0.6601], ["O", 0.8363, 0.671, 0.6419], ["Hf", 0.9787, 0.1636, 0.6649], ["Hf", 0.7666, 0.9473, 0.7192], ["O", 0.1809, 0.9481, 0.6966], ["Lu", 0.3678, 0.421, 0.9343], ["N", 0.3536, 0.8657, 0.7477], ["Hf", 0.5436, 0.304, 0.8659], ["Lu", 0.6667, 0.4256, 0.7272], ["Lu", 0.5292, 0.6537, 0.8379], ["Hf", 0.4168, 0.7523, 0.7221], ["O", 0.6237, 0.318, 0.9586], ["N", 0.5918, 0.8373, 0.7469], ["O", 0.1935, 0.2022, 0.7293], ["Lu", 0.4266, 0.1529, 0.9359], ["O", 0.1379, 0.3272, 0.6412], ["O", 0.6749, 0.065, 0.8848], ["N", 0.8835, 0.6181, 0.8163], ["O", 0.8404, 0.8436, 0.7414], ["O", 0.8099, 0.9534, 0.9135], ["Lu", 0.7902, 0.4477, 0.9317], ["Hf", 0.0293, 0.8152, 0.9354], ["Lu", 0.4681, 0.3102, 0.6595], ["O", 0.3791, 0.5939, 0.6871], ["O", 0.9962, 0.0212, 0.6387], ["Lu", 0.8205, 0.2759, 0.8692], ["O", 0.8554, 0.3012, 0.9145], ["N", 0.1182, 0.9737, 0.9076], ["Lu", 0.1908, 0.9614, 0.8652], ["O", 0.1451, 0.9219, 0.8192], ["O", 0.415, 0.8813, 0.6902], ["O", 0.4796, 0.3272, 0.907], ["O", 0.5198, 0.0376, 0.9551], ["O", 0.215, 0.4363, 0.9637], ["Hf", 0.8693, 0.5255, 0.667], ["Lu", 0.6913, 0.7494, 0.9422], ["Lu", 0.6132, 0.628, 0.6728], ["O", 0.4754, 0.4147, 0.7001], ["O", 0.6178, 0.8096, 0.6921], ["O", 0.1472, 0.3207, 0.911], ["Hf", 0.2654, 0.9127, 0.783]]}, "structure_after_r2scan": {"lattice_angstrom": [[9.567, 5.524, 0.0], [-9.567, 5.524, 0.0], [0.0, 0.0, 46.821]], "sites_fractional": [["Ga", 0.0005, 0.4968, 0.5989], ["Ga", 0.1597, 0.8267, 0.5996], ["Ga", 0.9989, 0.9994, 0.5987], ["Ga", 0.1654, 0.3308, 0.6007], ["Ga", 0.3292, 0.6643, 0.5986], ["Ga", 0.3294, 0.1584, 0.5997], ["Ga", 0.5001, 0.4978, 0.6005], ["Ga", 0.6667, 0.8249, 0.5989], ["Ga", 0.5013, 0.9951, 0.5982], ["Ga", 0.6684, 0.3336, 0.6001], ["Ga", 0.8324, 0.6632, 0.6003], ["Ga", 0.8347, 0.1642, 0.5987], ["N", 0.162, 0.6641, 0.5847], ["N", 0.332, 0.993, 0.5861], ["N", 0.1668, 0.1655, 0.5861], ["N", 0.3325, 0.4958, 0.5864], ["N", 0.5021, 0.8302, 0.585], ["N", 0.4986, 0.3282, 0.5867], ["N", 0.6667, 0.6599, 0.5854], ["N", 0.8306, 0.9957, 0.5856], ["N", 0.667, 0.1661, 0.5863], ["N", 0.8332, 0.4977, 0.586], ["N", 0.9959, 0.8315, 0.5856], ["N", 0.0006, 0.3306, 0.5853], ["Ga", 0.166, 0.6667, 0.5436], ["Ga", 0.3328, 0.9988, 0.5441], ["Ga", 0.1669, 0.1672, 0.5442], ["Ga", 0.3333, 0.499, 0.5445], ["Ga", 0.5004, 0.8328, 0.5437], ["Ga", 0.4999, 0.3329, 0.5446], ["Ga", 0.6668, 0.6655, 0.544], ["Ga", 0.8327, 0.9991, 0.5439], ["Ga", 0.6668, 0.1671, 0.5441], ["Ga", 0.8334, 0.5001, 0.5442], ["Ga", 0.9991, 0.8328, 0.544], ["Ga", 0.0007, 0.3334, 0.5439], ["N", 0.0, 0.5, 0.5301], ["N", 0.1667, 0.8333, 0.5301], ["N", 0.0, 0.0, 0.5301], ["N", 0.1667, 0.3333, 0.5301], ["N", 0.3333, 0.6667, 0.5301], ["N", 0.3333, 0.1667, 0.5301], ["N", 0.5, 0.5, 0.5301], ["N", 0.6667, 0.8333, 0.5301], ["N", 0.5, 0.0, 0.5301], ["N", 0.6667, 0.3333, 0.5301], ["N", 0.8333, 0.6667, 0.5301], ["N", 0.8333, 0.1667, 0.5301], ["Ga", 0.0, 0.5, 0.4883], ["Ga", 0.1667, 0.8333, 0.4883], ["Ga", 0.0, 0.0, 0.4883], ["Ga", 0.1667, 0.3333, 0.4883], ["Ga", 0.3333, 0.6667, 0.4883], ["Ga", 0.3333, 0.1667, 0.4883], ["Ga", 0.5, 0.5, 0.4883], ["Ga", 0.6667, 0.8333, 0.4883], ["Ga", 0.5, 0.0, 0.4883], ["Ga", 0.6667, 0.3333, 0.4883], ["Ga", 0.8333, 0.6667, 0.4883], ["Ga", 0.8333, 0.1667, 0.4883], ["N", 0.1667, 0.6667, 0.4746], ["N", 0.3333, 1.0, 0.4746], ["N", 0.1667, 0.1667, 0.4746], ["N", 0.3333, 0.5, 0.4746], ["N", 0.5, 0.8333, 0.4746], ["N", 0.5, 0.3333, 0.4746], ["N", 0.6667, 0.6667, 0.4746], ["N", 0.8333, 1.0, 0.4746], ["N", 0.6667, 0.1667, 0.4746], ["N", 0.8333, 0.5, 0.4746], ["N", 0.0, 0.8333, 0.4746], ["N", 1.0, 0.3333, 0.4746], ["Ga", 0.1667, 0.6667, 0.4328], ["Ga", 0.3333, 1.0, 0.4328], ["Ga", 0.1667, 0.1667, 0.4328], ["Ga", 0.3333, 0.5, 0.4328], ["Ga", 0.5, 0.8333, 0.4328], ["Ga", 0.5, 0.3333, 0.4328], ["Ga", 0.6667, 0.6667, 0.4328], ["Ga", 0.8333, 1.0, 0.4328], ["Ga", 0.6667, 0.1667, 0.4328], ["Ga", 0.8333, 0.5, 0.4328], ["Ga", 0.0, 0.8333, 0.4328], ["Ga", 1.0, 0.3333, 0.4328], ["N", 0.0, 0.5, 0.4192], ["N", 0.1667, 0.8333, 0.4192], ["N", 0.0, 0.0, 0.4192], ["N", 0.1667, 0.3333, 0.4192], ["N", 0.3333, 0.6667, 0.4192], ["N", 0.3333, 0.1667, 0.4192], ["N", 0.5, 0.5, 0.4192], ["N", 0.6667, 0.8333, 0.4192], ["N", 0.5, 0.0, 0.4192], ["N", 0.6667, 0.3333, 0.4192], ["N", 0.8333, 0.6667, 0.4192], ["N", 0.8333, 0.1667, 0.4192], ["Ga", 0.0, 0.5, 0.3774], ["Ga", 0.1667, 0.8333, 0.3774], ["Ga", 0.0, 0.0, 0.3774], ["Ga", 0.1667, 0.3333, 0.3774], ["Ga", 0.3333, 0.6667, 0.3774], ["Ga", 0.3333, 0.1667, 0.3774], ["Ga", 0.5, 0.5, 0.3774], ["Ga", 0.6667, 0.8333, 0.3774], ["Ga", 0.5, 0.0, 0.3774], ["Ga", 0.6667, 0.3333, 0.3774], ["Ga", 0.8333, 0.6667, 0.3774], ["Ga", 0.8333, 0.1667, 0.3774], ["N", 0.1667, 0.6667, 0.3637], ["N", 0.3333, 1.0, 0.3637], ["N", 0.1667, 0.1667, 0.3637], ["N", 0.3333, 0.5, 0.3637], ["N", 0.5, 0.8333, 0.3637], ["N", 0.5, 0.3333, 0.3637], ["N", 0.6667, 0.6667, 0.3637], ["N", 0.8333, 1.0, 0.3637], ["N", 0.6667, 0.1667, 0.3637], ["N", 0.8333, 0.5, 0.3637], ["N", 0.0, 0.8333, 0.3637], ["N", 1.0, 0.3333, 0.3637], ["H", 0.3333, 1.0, 0.3419], ["H", 0.1667, 0.1667, 0.3419], ["H", 0.3333, 0.5, 0.3419], ["H", 0.5, 0.8333, 0.3419], ["H", 0.6667, 0.6667, 0.3419], ["H", 0.6667, 0.1667, 0.3419], ["H", 0.8333, 0.5, 0.3419], ["H", 0.0, 0.8333, 0.3419], ["H", 1.0, 0.3333, 0.3419], ["Ga", 0.998, 0.5039, 0.9962], ["Ga", 0.1755, 0.8384, 0.9987], ["Ga", 0.9937, 0.9925, 0.9992], ["Ga", 0.1699, 0.3427, 0.0001], ["Ga", 0.3316, 0.6644, 0.0062], ["Ga", 0.3231, 0.1743, 0.9946], ["Ga", 0.5051, 0.5062, 0.0011], ["Ga", 0.6657, 0.848, 0.0021], ["Ga", 0.5042, 0.0079, 0.9943], ["Ga", 0.6581, 0.3274, 0.9982], ["Ga", 0.8361, 0.6697, 0.0077], ["Ga", 0.8505, 0.1715, 0.9976], ["N", 0.1652, 0.6673, 0.0132], ["N", 0.339, 0.0111, 0.0109], ["N", 0.1584, 0.1669, 0.0124], ["N", 0.3391, 0.5032, 0.0158], ["N", 0.4935, 0.8385, 0.0135], ["N", 0.4955, 0.3339, 0.0129], ["N", 0.6719, 0.6784, 0.0141], ["N", 0.8374, 0.0029, 0.0149], ["N", 0.6741, 0.1672, 0.0112], ["N", 0.8279, 0.4975, 0.013], ["N", 0.0069, 0.8343, 0.0147], ["N", 0.0043, 0.3434, 0.0138], ["Ga", 0.1643, 0.6663, 0.0554], ["Ga", 0.3359, 0.0033, 0.0533], ["Ga", 0.1664, 0.1668, 0.0544], ["Ga", 0.3334, 0.4988, 0.0568], ["Ga", 0.4995, 0.8361, 0.0557], ["Ga", 0.4986, 0.3318, 0.0545], ["Ga", 0.6658, 0.668, 0.0563], ["Ga", 0.8353, 0.002, 0.0557], ["Ga", 0.668, 0.1659, 0.0536], ["Ga", 0.8324, 0.4967, 0.0554], ["Ga", 0.0031, 0.8358, 0.0563], ["Ga", 0.0002, 0.3343, 0.0548], ["N", 0.0, 0.5, 0.0691], ["N", 0.1667, 0.8333, 0.0691], ["N", 0.0, 0.0, 0.0691], ["N", 0.1667, 0.3333, 0.0691], ["N", 0.3333, 0.6667, 0.0691], ["N", 0.3333, 0.1667, 0.0691], ["N", 0.5, 0.5, 0.0691], ["N", 0.6667, 0.8333, 0.0691], ["N", 0.5, 0.0, 0.0691], ["N", 0.6667, 0.3333, 0.0691], ["N", 0.8333, 0.6667, 0.0691], ["N", 0.8333, 0.1667, 0.0691], ["Ga", 0.0, 0.5, 0.1109], ["Ga", 0.1667, 0.8333, 0.1109], ["Ga", 0.0, 0.0, 0.1109], ["Ga", 0.1667, 0.3333, 0.1109], ["Ga", 0.3333, 0.6667, 0.1109], ["Ga", 0.3333, 0.1667, 0.1109], ["Ga", 0.5, 0.5, 0.1109], ["Ga", 0.6667, 0.8333, 0.1109], ["Ga", 0.5, 0.0, 0.1109], ["Ga", 0.6667, 0.3333, 0.1109], ["Ga", 0.8333, 0.6667, 0.1109], ["Ga", 0.8333, 0.1667, 0.1109], ["N", 0.1667, 0.6667, 0.1246], ["N", 0.3333, 1.0, 0.1246], ["N", 0.1667, 0.1667, 0.1246], ["N", 0.3333, 0.5, 0.1246], ["N", 0.5, 0.8333, 0.1246], ["N", 0.5, 0.3333, 0.1246], ["N", 0.6667, 0.6667, 0.1246], ["N", 0.8333, 1.0, 0.1246], ["N", 0.6667, 0.1667, 0.1246], ["N", 0.8333, 0.5, 0.1246], ["N", 0.0, 0.8333, 0.1246], ["N", 1.0, 0.3333, 0.1246], ["Ga", 0.1667, 0.6667, 0.1664], ["Ga", 0.3333, 1.0, 0.1664], ["Ga", 0.1667, 0.1667, 0.1664], ["Ga", 0.3333, 0.5, 0.1664], ["Ga", 0.5, 0.8333, 0.1664], ["Ga", 0.5, 0.3333, 0.1664], ["Ga", 0.6667, 0.6667, 0.1664], ["Ga", 0.8333, 1.0, 0.1664], ["Ga", 0.6667, 0.1667, 0.1664], ["Ga", 0.8333, 0.5, 0.1664], ["Ga", 0.0, 0.8333, 0.1664], ["Ga", 1.0, 0.3333, 0.1664], ["N", 0.0, 0.5, 0.1801], ["N", 0.1667, 0.8333, 0.1801], ["N", 0.0, 0.0, 0.1801], ["N", 0.1667, 0.3333, 0.1801], ["N", 0.3333, 0.6667, 0.1801], ["N", 0.3333, 0.1667, 0.1801], ["N", 0.5, 0.5, 0.1801], ["N", 0.6667, 0.8333, 0.1801], ["N", 0.5, 0.0, 0.1801], ["N", 0.6667, 0.3333, 0.1801], ["N", 0.8333, 0.6667, 0.1801], ["N", 0.8333, 0.1667, 0.1801], ["Ga", 0.0, 0.5, 0.2219], ["Ga", 0.1667, 0.8333, 0.2219], ["Ga", 0.0, 0.0, 0.2219], ["Ga", 0.1667, 0.3333, 0.2219], ["Ga", 0.3333, 0.6667, 0.2219], ["Ga", 0.3333, 0.1667, 0.2219], ["Ga", 0.5, 0.5, 0.2219], ["Ga", 0.6667, 0.8333, 0.2219], ["Ga", 0.5, 0.0, 0.2219], ["Ga", 0.6667, 0.3333, 0.2219], ["Ga", 0.8333, 0.6667, 0.2219], ["Ga", 0.8333, 0.1667, 0.2219], ["N", 0.1667, 0.6667, 0.2356], ["N", 0.3333, 1.0, 0.2356], ["N", 0.1667, 0.1667, 0.2356], ["N", 0.3333, 0.5, 0.2356], ["N", 0.5, 0.8333, 0.2356], ["N", 0.5, 0.3333, 0.2356], ["N", 0.6667, 0.6667, 0.2356], ["N", 0.8333, 1.0, 0.2356], ["N", 0.6667, 0.1667, 0.2356], ["N", 0.8333, 0.5, 0.2356], ["N", 0.0, 0.8333, 0.2356], ["N", 1.0, 0.3333, 0.2356], ["H", 0.3333, 1.0, 0.2573], ["H", 0.1667, 0.1667, 0.2573], ["H", 0.3333, 0.5, 0.2573], ["H", 0.5, 0.8333, 0.2573], ["H", 0.6667, 0.6667, 0.2573], ["H", 0.6667, 0.1667, 0.2573], ["H", 0.8333, 0.5, 0.2573], ["H", 0.0, 0.8333, 0.2573], ["H", 1.0, 0.3333, 0.2573], ["Lu", 0.9155, 0.0901, 0.801], ["Lu", 0.0711, 0.9714, 0.732], ["O", 0.1437, 0.3051, 0.8031], ["Lu", 0.1806, 0.5146, 0.6652], ["O", 0.0458, 0.5623, 0.694], ["Lu", 0.1217, 0.3345, 0.8482], ["O", 0.9624, 0.0027, 0.694], ["N", 0.7398, 0.4228, 0.8825], ["Lu", 0.6785, 0.1666, 0.6658], ["Lu", 0.5711, 0.9989, 0.8394], ["O", 0.1339, 0.8335, 0.6384], ["N", 0.2697, 0.5754, 0.7373], ["O", 0.1281, 0.7332, 0.8711], ["O", 0.6802, 0.3397, 0.6412], ["O", 0.4047, 0.0912, 0.8839], ["O", 0.5141, 0.4882, 0.6396], ["Hf", 0.6567, 0.5623, 0.8927], ["O", 0.8398, 0.1621, 0.6382], ["O", 0.8083, 0.6246, 0.6934], ["O", 0.1, 0.8239, 0.7613], ["Hf", 0.7944, 0.9393, 0.8714], ["O", 0.627, 0.2321, 0.7409], ["O", 0.6334, 0.2152, 0.843], ["O", 0.9158, 0.4722, 0.7497], ["Lu", 0.0664, 0.0986, 0.9316], ["O", 0.7701, 0.7198, 0.8653], ["O", 0.8456, 0.1391, 0.7488], ["O", 0.958, 0.9118, 0.9614], ["O", 0.3589, 0.4125, 0.7586], ["N", 0.9791, 0.5009, 0.9565], ["Lu", 0.9725, 0.8174, 0.7971], ["O", 0.7814, 0.3556, 0.6927], ["Lu", 0.928, 0.4631, 0.7986], ["Lu", 0.7202, 0.0595, 0.9329], ["Hf", 0.6773, 0.7439, 0.7703], ["N", 0.288, 0.1932, 0.9549], ["N", 0.9192, 0.1732, 0.9597], ["O", 0.7147, 0.0828, 0.8046], ["O", 0.057, 0.0437, 0.7762], ["O", 0.4843, 0.1405, 0.6857], ["Hf", 0.4926, 0.8042, 0.6569], ["O", 0.5291, 0.6203, 0.9095], ["O", 0.3294, 0.1397, 0.639], ["O", 0.6585, 0.8877, 0.9644], ["O", 0.6119, 0.8373, 0.8503], ["Lu", 0.2873, 0.5227, 0.7841], ["O", 0.5228, 0.551, 0.9636], ["Hf", 0.0307, 0.3601, 0.9398], ["O", 0.6938, 0.5831, 0.7593], ["Lu", 0.9238, 0.3208, 0.7203], ["O", 0.5165, 0.445, 0.8547], ["N", 0.9983, 0.4376, 0.8439], ["O", 0.5033, 0.6444, 0.7947], ["O", 0.999, 0.4907, 0.6384], ["Lu", 0.1983, 0.6616, 0.8358], ["O", 0.6513, 0.7919, 0.6381], ["O", 0.8025, 0.858, 0.802], ["Lu", 0.6262, 0.0636, 0.765], ["Lu", 0.9851, 0.8496, 0.6652], ["Lu", 0.4113, 0.1058, 0.7305], ["O", 0.3057, 0.5482, 0.8384], ["O", 0.1743, 0.8326, 0.9601], ["Lu", 0.9108, 0.6099, 0.8592], ["Lu", 0.1179, 0.6565, 0.7396], ["O", 0.3741, 0.8646, 0.8209], ["N", 0.3879, 0.115, 0.7796], ["N", 0.3195, 0.6773, 0.6375], ["N", 0.9373, 0.1138, 0.8494], ["N", 0.8078, 0.6434, 0.9257], ["O", 0.5166, 0.9881, 0.639], ["O", 0.1128, 0.3235, 0.6978], ["O", 0.1468, 0.6111, 0.7898], ["Lu", 0.2612, 0.2123, 0.7779], ["O", 0.8219, 0.1345, 0.692], ["Hf", 0.3164, 0.4188, 0.7178], ["Lu", 0.3126, 0.9558, 0.6642], ["O", 0.838, 0.6578, 0.6404], ["Hf", 0.9877, 0.1584, 0.6637], ["Hf", 0.783, 0.9652, 0.7196], ["O", 0.1557, 0.9076, 0.6965], ["Lu", 0.3651, 0.4146, 0.9339], ["N", 0.3752, 0.8917, 0.748], ["Hf", 0.5389, 0.2862, 0.8677], ["Lu", 0.7079, 0.4543, 0.7295], ["Lu", 0.5272, 0.6315, 0.8381], ["Hf", 0.4346, 0.7709, 0.7247], ["O", 0.6252, 0.3122, 0.9593], ["N", 0.6151, 0.8676, 0.7484], ["O", 0.2571, 0.1819, 0.73], ["Lu", 0.4343, 0.1499, 0.9334], ["O", 0.1423, 0.3226, 0.6407], ["O", 0.6908, 0.0503, 0.8828], ["N", 0.9014, 0.6164, 0.8154], ["O", 0.8511, 0.8569, 0.7415], ["O", 0.811, 0.9398, 0.9143], ["Lu", 0.7897, 0.4345, 0.932], ["Hf", 0.0169, 0.7995, 0.9357], ["Lu", 0.4829, 0.3067, 0.6616], ["O", 0.3982, 0.5874, 0.6872], ["O", 0.9945, 0.0123, 0.6385], ["Lu", 0.819, 0.2715, 0.869], ["O", 0.8529, 0.2868, 0.9144], ["N", 0.0893, 0.9482, 0.906], ["Lu", 0.1998, 0.9463, 0.8687], ["O", 0.1529, 0.9182, 0.8226], ["O", 0.4018, 0.8535, 0.6892], ["O", 0.4993, 0.3487, 0.9094], ["O", 0.5212, 0.0333, 0.9547], ["O", 0.2105, 0.4221, 0.9637], ["Hf", 0.8787, 0.5196, 0.6666], ["Lu", 0.6837, 0.7404, 0.9422], ["Lu", 0.625, 0.6306, 0.6739], ["O", 0.5075, 0.4263, 0.7017], ["O", 0.6321, 0.8208, 0.693], ["O", 0.1482, 0.3117, 0.9099], ["Hf", 0.2885, 0.9159, 0.7871]]}, "definitions": "The barrier for holes is the channel's valence edge less the insulator's, and that for electrons is the insulator's conduction edge less the channel's. By our own rule, the glass's valence edge passes over one filled level for every 20 anions, which in oxides usually puts it 0.2 to 0.7 eV under the highest, and with nitrogen can put it further. Its conduction edge passes over up to as many empty levels that are spread over fewer than ten atoms.", "run_times": ["r²SCAN and HSE06 on the channel's crystal (4 atoms): 11 s on 16 vCPUs (Intel Xeon).", "melt, quench and vibrations of the glass with PET-MAD, 6 runs (100 atoms): 1,238 to 2,257 s each on 4 vCPUs (AMD EPYC, Intel Xeon).", "r²SCAN relaxation of the glass in the DFT code, 6 runs (100 atoms): 292 to 908 s each on 16 vCPUs (Intel Xeon).", "levels of the glass in the DFT code, once with HSE06 and twice with dielectric-dependent PBE0, 6 runs (100 atoms): 770 to 1,617 s each on 16 vCPUs (Intel Xeon).", "melt and quench of the insulator on the channel with PET-MAD, 10 runs (284 atoms): 658 to 1,977 s each on 16 vCPUs (AMD EPYC, Intel Xeon).", "r²SCAN relaxation of the stack in the DFT code, 10 runs (374 atoms): 599 to 1,873 s each on 16 vCPUs (Intel Xeon)."]}